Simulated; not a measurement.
{"formula": "BaCuAs", "space_group": "P6_3/mmc", "property": "orbital make-up of the electronic states", "method": {"name": "r²SCAN+rVV10, with Löwdin's projections of the states", "program": "our DFT code", "known_error": "In our tests on 61 crystals, our DFT code and VASP agreed within 0.05 eV on a centre and 1 point on a share nine times in ten, but another choice of orbitals often changes a share by 10 to 60% of itself, and typically moves a centre by 0.1 eV, or by 0.3 for an early metal's d and 0.7 for a metal's p."}, "notes": ["Our DFT code projects the states on free atoms' orbitals, made orthogonal by Löwdin's method, and our own script averages over energy, so counts and shares are approximate.", "A shell's centre is the mean energy of the middle 80% of its filled states, over all its element's atoms, and its marks are the means around their 10% and 90% points. Its count includes its share of the bonds, so a formally empty shell has one too.", "Energies are from the Fermi level, and states are counted down to −12 eV, or −17 for Ba 5p, As 4s and As 4p. A shell may have gaps between its marks, so its centre is a mean and needn't be a level. Weight in a distant band can pull a mark far out, and the centre too.", "Densities of states are of both spins, and are converged to about 5%, except beside narrow peaks and in dips. Those at the Fermi level are averaged over about 0.1 eV, so beside a steep edge they take in its tail.", "The rest of the states lies in shells that aren't named, such as most elements' outer s, or in no orbital, as between the atoms. Most metals' empty p shells aren't projected on, so their neighbours' counts and shares take in part of that weight.", "The empty d shell of Ba is projected on for the shares, and not for the counts.", "The d shell of Ba is wide enough to take in part of the neighbours' states, so its weight at the Fermi level can be too high.", "These states are calculated without spin–orbit coupling, which would split Ba 5p."], "structure": {"cell": {"a": 4.315, "c": 9.191}, "sites": [["Ba", "2a", 0, 0, 0], ["Cu", "2c", "1/3", "2/3", 0.25], ["As", "2d", "1/3", "2/3", 0.75]], "relaxed_in": "r²SCAN+rVV10", "starting_structure": "a calculated one from the Materials Project"}, "values": {"filled_shells": {"Ba 5p": {"electrons_per_atom": 6.0, "centre_eV": -13.78, "lower_mark_eV": -14.1, "upper_mark_eV": -12.9}, "Cu 3d": {"electrons_per_atom": 9.8, "centre_eV": -3.04, "lower_mark_eV": -3.8, "upper_mark_eV": -2.0}, "As 4s": {"electrons_per_atom": 1.8, "centre_eV": -10.7, "lower_mark_eV": -12.0, "upper_mark_eV": -8.4}, "As 4p": {"electrons_per_atom": 4.7, "centre_eV": -2.71, "lower_mark_eV": -4.7, "upper_mark_eV": -1.1}}, "states_at_the_fermi_level_per_eV_per_atom": 0.066, "mean_states_per_eV_per_atom_in_ranges_from_the_fermi_level": {"−1.5 to 0 eV": 0.42, "−0.3 to 0 eV": 0.056, "0 to 0.3 eV": 0.1, "0 to 1.5 eV": 0.41}, "shares_at_the_fermi_level_percent": {"Ba 5d": 54, "As 4p": 25, "Cu 3d": 10, "the rest": 11}, "states_at_the_fermi_level_per_eV_per_atom_of_its_element": {"Ba 5d": 0.11, "Cu 3d": 0.019, "As 4s": 0.0, "As 4p": 0.05}}, "ground_state": {"method": "r²SCAN+rVV10", "program": "our DFT code", "energy_above_hull_meV_per_atom": 0, "magnetic_order": "none"}, "notes_on_the_results": {"notes": ["Within 1.5 eV of the Fermi level the density of states, per eV and atom and averaged over about 0.1 eV, is highest (1.24) at −1.40 eV. Within 1.5 eV of the Fermi level it is lowest (0.048) at −0.10 eV."]}, "run_times": {"this_property": ["Our DFT code, r²SCAN+rVV10 single point with density of states, 2 runs (6 atoms, 400 k-points, 2,268-point k-mesh for the density of states): 14 to 19 s each on 16 vCPUs (AMD EPYC).", "Of these, the runs added for the analysis of the shells used 5.1 vCPU-minutes.", "Of these, the runs added for the analysis of the Fermi level used 3.7 vCPU-minutes."]}}